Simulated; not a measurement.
{"formula": "Zn4B6O13", "space_group": "I-43m", "property": "point defect", "of": {"defect": "Be on B's site"}, "method": {"name": "HSE06 supercell at one k-point, with the atoms held where r²SCAN left them after a search in PBEsol, and corrected for its size", "program": "VASP 6.6.1, with our DFT code for the band gap and the permittivities, and pydefect 0.10.1 for the correction", "known_error": "Only two deep acceptors' levels were checked, which were 0.06 and 0.13 eV deeper than measured; it binds localised holes less deeply than our study in r²SCAN, by up to 2 eV in the widest gaps."}, "notes": ["Charges from +1 to −1 were calculated, in a supercell of 92 atoms whose images lie 10.6 Å apart. There, at one mean-value k-point, away from Γ, VASP relaxed nine defect structures with PBEsol, and then, with r²SCAN, the best at each charge that the defect held. A relaxation stops, often at its first step in the second functional, once it is predicted to gain under 4 meV more in the first or 8 meV in the second, and that gain is counted. One that runs out of steps may have up to 50 meV left. The size correction (after Kumagai and Oba) uses a static permittivity of 7.3.", "Only the nearest neighbours are listed, so longer bonds may be left out.", "The remaining notes are on the crystal's structure and ground state.", "The gap in r²SCAN is typically 20 to 30% too narrow, by our tests."], "caution": "Some of these results are doubtful; see the notes after them.", "values": {"host_band_gap_eV": 5.48, "stable_charges": [0, -1], "further_charges_may_be_stable": true, "transition_levels": [{"charges": "0/-1", "above_valence_band_eV": 1.06, "below_conduction_band_eV": 4.42}]}, "structure": {"cell": {"a": 7.462}, "sites": [["Zn", "8c", 0.1527, 0.1527, 0.1527], ["B", "12d", 0.25, 0.5, 0], ["O", "2a", 0, 0, 0], ["O", "24g", 0.14, 0.14, 0.4151]], "relaxed_in": "r²SCAN", "starting_structure": "a measured one from the Crystallography Open Database"}, "ground_state": {"method": "r²SCAN", "program": "our DFT code", "energy_above_hull_meV_per_atom": 0, "magnetic_order": "none"}, "notes_on_the_results": {"notes": ["VASP then ran HSE06 on three of the defect's structures and on the perfect cell, with the atoms held. Those are the states that were stable in r²SCAN or might become so, and the hybrid hasn't tested any other charge. The valence-band top is the perfect cell's highest level, moved by r²SCAN's step from its k-point to the true top, and the gap of 5.5 eV is HSE06's by our DFT code.", "As the Fermi level rises through the gap, the defect's charge goes from 0 to −1. (0/−1) lies 1.06 eV above the valence-band top and 4.42 eV below the conduction-band bottom. No positive state was found to be stable in the gap (but no starting structure put a second hole into the first one's distortion).", "Counting from the valence-band top, the study from r²SCAN's energies, in the same gap, has (0/−1) at 1.74 eV. That study's energy at a charge of 0 isn't plain r²SCAN's, whose self-interaction tends to spread a carrier. The trapped hole's energy is taken from its orbital, as calculated in the same structure without that carrier.", "At a charge of −1, it has 4 O at 1.59 Å, where B had 4 O at 1.47 Å. At a charge of 0, with one unpaired electron and 54% of the atoms' spin on one O, it has 4 O at 1.55 to 1.67 Å, where B had 4 O at 1.47 Å.", "With self-interaction taken out, the study in r²SCAN traps a hole 1.74 eV from the valence-band top, at a charge of 0. Methods can differ by half an eV or more on such a carrier, even on one structure.", "At a charge of +1, r²SCAN's own state would be stable. It is left out, since this method can't put a further hole's energy on the same footing as the trapped first one's, so the defect may well turn positive.", "HSE06 often makes so wide a gap too narrow, by a few tenths of an eV or, in the widest, by over 2 eV, so levels may lie further from one edge or both than is given, and one just inside the true gap may be missed."]}, "run_times": {"this_property": ["Our DFT code, r²SCAN single point (23 atoms, 4×4×4 k-mesh): 10 s on 4 vCPUs (AMD EPYC).", "Our DFT code, HSE06 single point with band energies (23 atoms, 3×3×3 k-mesh, bands at 1 k-point): 18 s on 16 vCPUs (AMD EPYC).", "Our DFT code, r²SCAN single point with band energies (23 atoms, 5×5×5 k-mesh, bands at 4 k-points): 12 s on 4 vCPUs (AMD EPYC).", "Our DFT code, r²SCAN DFPT Γ-point phonons, permittivity and Born charges with their ground state (23 atoms, 4×4×4 k-mesh, further k-points of its own for the field's response): 81 s on 4 vCPUs (AMD EPYC 9R45).", "pydefect, finite-size charge corrections, 17 runs: 2 to 4 s each on 4 vCPUs (AMD EPYC), summing to 43 s.", "Its runs, timed or not, include those on the perfect crystal, and the semilocal search for the defect's structures."]}}